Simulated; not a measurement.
{"formula": "FrRbTe4", "space_group": "P4/mmm", "property": "relaxed structure and formation energy", "method": {"name": "r²SCAN+rVV10", "program": "dft", "known_error": "On compounds with a large volume per atom in our tests, it missed measured formation enthalpies by 0.06 eV per atom and volumes by 1.7% on average."}, "notes": ["A learned potential took the relaxation's first steps, and DFT finished it. No distortion of lower symmetry was looked for, except any that an order of spins or orbitals brings, so the crystal may be unstable against one.", "The values with spin–orbit coupling rest on a further run, with no atom moved. All the others leave it out.", "The hull is built from a list of measured and predicted phases of these elements, in the same method. Most of those were relaxed by a learned potential and then loosely by DFT, which in a few left the potential's cell as it was.", "The states at the Fermi level are averaged over about 0.1 eV.", "The formation energy is relative to bcc Fr (a calculated form, as the solid has never been made), bcc Rb and trigonal Te.", "Our list of phases has no other structure of this formula, so none was compared.", "Nearly all the compounds of Fr from which the hull is built are copies of like elements' compounds, so a missing competing phase is likelier than usual.", "Francium has no stable isotope, so this crystal is radioactive."], "values": {"formation_energy_eV_per_atom": -0.673, "energy_above_hull_meV_per_atom": 68, "band_gap_eV": 0.0, "states_at_fermi_level_per_eV_per_atom": 0.26, "unenhanced_sommerfeld_coefficient_mJ_per_K2_per_mol_of_atoms": 0.61, "density_g_per_cm3": 5.45, "volume_Å3_per_atom": 41.55, "magnetic_order": "none", "formation_energy_with_spin_orbit_eV_per_atom": -0.67, "band_gap_with_spin_orbit_eV": 0.0, "states_at_fermi_level_with_spin_orbit_per_eV_per_atom": 0.27, "dimensions_of_bonding": 3, "is_polar": false, "nearest_neighbours_Å": {"Te–Te": 3.18, "Rb–Te": 3.71, "Fr–Te": 3.93}, "neighbours": {"Fr": "8 Te at 3.93 Å", "Rb": "8 Te at 3.71 Å", "Te": "4 Te at 3.18 Å, 2 Rb at 3.71 Å and 2 Fr at 3.93 Å"}, "lowest_mixture_of_other_formulas": [{"formula": "Fr2Te5", "space_group": "Cmcm", "share_of_atoms": 0.583, "formation_energy_eV_per_atom": -0.648, "structure_is_by_analogy": true}, {"formula": "Rb2Te3", "space_group": "Pnma", "share_of_atoms": 0.417, "formation_energy_eV_per_atom": -0.872, "structure_is_from": "the Materials Project"}], "energy_above_that_mixture_meV_per_atom": 68}, "structure": {"cell": {"a": 4.494, "c": 12.341}, "sites": [["Fr", "1a", 0, 0, 0], ["Rb", "1d", 0.5, 0.5, 0.5], ["Te", "4i", 0, 0.5, 0.2611]], "relaxed_in": "r²SCAN+rVV10", "before_relaxation": {"source": "a guess, made by putting other elements into another crystal's structure, with its cell estimated from like compounds, by learned potentials and a fit to DFT's volumes", "space_group": "P4/mmm", "cell": {"a": 4.558, "c": 12.472}, "sites": [["Fr", "1a", 0, 0, 0], ["Rb", "1d", 0.5, 0.5, 0.5], ["Te", "4i", 0, 0.5, 0.2582]]}}, "notes_on_the_results": {"notes": ["The relaxed crystal is itself among the listed phases, one built by analogy with a form of CsRbTe₄.", "No moments survive from a start with parallel spins."]}, "run_times": {"relaxation_and_ground_state": ["The learned potential PET-MAD, first guess at the structure, which DFT may not use (6 atoms): 10 s on 4 vCPUs (AMD EPYC).", "r²SCAN+rVV10 single point, 3 runs (6 atoms): from 19 s (128 k-points, light settings) to 41 s (128 k-points, spin-polarised, light settings) on 4 vCPUs (Intel Xeon), summing to 99 s.", "r²SCAN+rVV10 relaxation (6 atoms, 144 k-points, 6 steps): 2.8 min on 4 vCPUs (Intel Xeon).", "r²SCAN+rVV10 relaxation (6 atoms, 384 k-points, 4 steps): 16 s on 16 vCPUs (AMD EPYC).", "r²SCAN+rVV10 single point with band energies (6 atoms, 196 k-points, bands at 111 k-points): 23 s on 16 vCPUs (Intel Xeon).", "r²SCAN+rVV10 single point with density of states (6 atoms, 147 k-points, 1,176-point k-mesh for the density of states): 23 s on 16 vCPUs (Intel Xeon).", "r²SCAN+rVV10+SOC single point with density of states (6 atoms, 147 k-points, 1,176-point k-mesh for the density of states): 2.1 min on 16 vCPUs (Intel Xeon).", "Together these used 69 vCPU-minutes."]}}